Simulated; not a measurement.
{"film": "amorphous SrTiO₃", "guest": "Bi", "method": "Plane-wave PAW DFT in our DFT code, at Γ, in fixed periodic cells with one added atom of the guest. Many starts were proposed by a learned potential, and r²SCAN found every structure here, with a cutoff of 330 eV, coarse grids and a held total spin. Energies are single points at those structures, with a free spin and the program's search for lower electronic states, in r²SCAN, r²SCAN+rVV10 and PBEsol at 570 eV, and in HSE06 and DD-PBE0 at 510 eV. (The cutoffs are smooth, and the program's warnings quote their upper ends, 10% higher.) Another method may prefer another site, spin or path than r²SCAN's. DD-PBE0 is PBE0 with 1/ε∞ of exact exchange, here 0.26. A full shell with a wide gap was tested for a magnetic state only in r²SCAN. There is no spin–orbit coupling, and no thermal or zero-point term. A cell's highest filled and lowest empty Kohn–Sham levels are given where they lie at the guest, shifted for its images, which can put them outside the gap.", "cells": "The film is modelled by 6 periodic cells, with no surface, which were chosen from 8 for a low energy and a wide gap. First the learned potential PET-MAD-S 1.6 quenched them from the melt at a median rate of about 60 K/ps, with springs to keep hot anions from pairing. r²SCAN, in an earlier build of our DFT code, then aged each by keeping whichever of over 100 local disturbances lowered it, and r²SCAN+rVV10 relaxed it to zero stress. This record uses 2 of them.", "check_against_measurements": "We found no measured energy of solution or charge level to check these against. Ten ions' bonds in silica, two silicate glasses and As₂Se₃ were a mean of 3.7% from those in X-ray absorption, and mostly too long, which missed our mark of 3%. The measured ions have compensating charges nearby, which these lack, and six are in a glass of another composition.", "known_errors": "Cells scatter by a median 0.14 eV, and in 10 trials another seed's first search moved the stablest energy by a mean of 0.15 eV (each about 6% of a typical one), and at worst by 0.65 eV. In cells four times as large, 9 energies at charge +1 moved by a mean of 0.02 eV (about 1%), 16 at +2 by 0.10 eV (2%), and 10 at higher charges by 0.25 eV (5%), and at worst by 0.53 eV. About a tenth of charged sites have a potential that is centred away from the guest, and can be further off. VASP's r²SCAN, at the same structures, differed from 21 energies of solution by a mean of 0.04 eV (1.5%). A search twice as hard found a site over 0.1 eV lower for 16 of 81 charges, and ended that much higher for 3. Real films have rarer and deeper sites, and other defects, than a few small cells do, and their density may differ.", "film_alone": {"atoms_in_a_cell": {"O": 63, "Sr": 21, "Ti": 21}, "density_g_per_cm3": 4.22, "r²SCAN_permittivity_at_Γ_as_a_median_of_three_cells": {"static": 15.32, "optical": 3.8}, "gap_at_Γ_eV": {"r²SCAN": 3.57, "r²SCAN+rVV10": 3.56, "PBEsol": 3.17, "HSE06": 4.8, "DD-PBE0": 5.67}}, "definitions": "An energy of solution is that of moving one atom from its own crystal (rhombohedral Bi, relaxed in each semilocal method on a dense mesh), or from the vacuum, to the lowest site found in a cell. Any electrons go to or from the middle of that method's gap. A real contact sets another Fermi level, and each eV higher adds the charge × 1 eV, so a negative energy needn't mean that the metal dissolves. A charge is the whole cell's, and needn't be the guest's oxidation state. Its images are corrected by Kumagai and Oba's scheme. Charges from −1 to +5 were tried. A learned potential relaxed over 100 starts in a cell, in its voids and its bonds, and at each charge r²SCAN relaxed the lowest few and some others. In cell 1 r²SCAN also started from low sites found there for In, Pb and Au. In cell 2 r²SCAN also started from low sites found there for V, Ga and Tl. The guest replaces no atom, so a slow reaction with the film could end lower. A charge has values only if r²SCAN leaves no loose electron, hole or spin in the film in at least half of the cells, though the film's own bonds may take up or give a pair of electrons. A level under 0 or over the gap lies in a band. Two of the film's atoms count as bonded up to 0.33 Å over their covalent radii's sum, unless both are Si, Ge, B or P and they share two or more N, O or C neighbours. A bond is listed as broken or made only if their distance also changes by over 0.5 Å, and a metal's contacts with metals, Si or Ge aren't listed.", "stablest_charge_at_mid-gap": {"r²SCAN": "+3", "r²SCAN+rVV10": "+3", "PBEsol": "+3", "HSE06": "+3", "DD-PBE0": "+3"}, "its_mean_energy_of_solution_eV": {"from_its_crystal": {"r²SCAN": 0.37, "r²SCAN+rVV10": 0.11, "PBEsol": 0.39}, "from_the_free_atom": {"r²SCAN": -1.91, "r²SCAN+rVV10": -2.44, "PBEsol": -2.51, "HSE06": -1.95, "DD-PBE0": -2.01}}, "references'_moments_μB": {"the_free_atom": 3.0}, "mean_charge_levels_over_the_valence_edge_eV": {"r²SCAN": {"+5/+3": 0.17, "+3/+1": 2.31, "+1/−1": 2.78}, "r²SCAN+rVV10": {"+5/+3": 0.16, "+3/+1": 2.29, "+1/−1": 2.76}, "PBEsol": {"+5/+3": -0.05, "+3/+1": 2.08, "+1/−1": 2.49}, "HSE06": {"+5/+3": 0.89, "+3/+1": 3.04, "+1/−1": 3.51}, "DD-PBE0": {"+5/+3": 1.33, "+3/+1": 3.49, "+1/−1": 3.96}}, "methods_agree_on": {"the_stablest_charge": true, "the_sign_from_its_crystal": true, "the_sign_from_the_free_atom": true}, "by_charge": {"−1": {"mean_from_its_crystal_eV": {"r²SCAN": 3.41, "r²SCAN+rVV10": 3.09, "PBEsol": 3.16}, "mean_from_the_free_atom_eV": {"r²SCAN": 1.13, "r²SCAN+rVV10": 0.54, "PBEsol": 0.26, "HSE06": 1.55, "DD-PBE0": 1.54}, "r²SCAN_lowest_sites": {"cell 1": {"from_its_crystal_eV": 3.06, "charge_correction_in_that_eV": 0.13, "film's_bonds_changed": {"broken": {"Sr–O": 12, "Ti–O": 2}, "made": {"Sr–O": 13, "Ti–O": 1}}, "neighbours_Å": "O 2.47, O 2.54, Ti 3.03, Sr 3.36", "guest's_Bader_charge_e": -0.32, "cell's_moment_μB": 0, "highest_filled_level": {"over_the_film's_valence_edge_eV": 2.34, "share_on_the_guest": 0.5}, "atoms_within_3.6_Å_of_the_guest_xyz": "O 1.41 -1.88 -0.75; O -1.33 1.95 0.96; O -1.28 -2.51 -0.93; Ti 0.75 1.20 -2.68; O -0.56 2.51 -2.00; Ti 3.08 -0.83 -0.98; Sr 2.37 2.14 1.05; O 1.90 -0.32 -2.77; Ti -2.02 2.67 -0.78; O -0.36 -3.13 1.62; Ti 0.26 -3.16 -1.65; Ti -2.09 -2.82 0.76"}, "cell 2": {"from_its_crystal_eV": 3.76, "charge_correction_in_that_eV": 0.13, "film's_bonds_changed": {"broken": {"Sr–O": 5}, "made": {"Sr–O": 4}}, "neighbours_Å": "O 2.27, O 2.56, Ti 2.79, Sr 3.21, Sr 3.40", "guest's_Bader_charge_e": -0.41, "cell's_moment_μB": 0, "highest_filled_level": {"over_the_film's_valence_edge_eV": 2.28, "share_on_the_guest": 0.43}, "atoms_within_3.6_Å_of_the_guest_xyz": "O 1.83 1.17 -0.66; O -0.56 -1.97 1.53; Ti 1.28 -1.29 2.13; O -2.63 0.23 1.56; Sr -1.35 2.65 -1.20; O 0.03 1.63 -2.86; Ti -2.40 -1.56 1.67; O 2.45 -2.12 1.02; Sr -0.35 -0.77 -3.29; Sr 3.06 -0.99 -1.18; Sr -0.06 -3.40 -0.54; Ti 1.70 2.03 -2.23; O 2.49 0.16 2.51"}}}, "0": {"mean_from_its_crystal_eV": {"r²SCAN": 2.61, "r²SCAN+rVV10": 2.29, "PBEsol": 2.54}, "mean_from_the_free_atom_eV": {"r²SCAN": 0.33, "r²SCAN+rVV10": -0.26, "PBEsol": -0.36, "HSE06": 0.68, "DD-PBE0": 0.65}, "r²SCAN_lowest_sites": {"cell 1": {"from_its_crystal_eV": 2.2, "film's_bonds_changed": {"broken": {"Sr–O": 12, "Ti–O": 2}, "made": {"Sr–O": 12, "Ti–O": 1}}, "neighbours_Å": "O 2.46, O 2.51, O 2.62, Ti 3.16, Sr 3.51", "guest's_Bader_charge_e": 0.2, "cell's_moment_μB": 1.0, "guest's_Hirshfeld_moment_μB": 0.56, "highest_filled_level": {"over_the_film's_valence_edge_eV": 1.77, "share_on_the_guest": 0.48}, "lowest_empty_level": {"over_the_film's_valence_edge_eV": 2.95, "share_on_the_guest": 0.44}, "atoms_within_3.6_Å_of_the_guest_xyz": "O 1.57 -1.73 -0.76; O -1.24 1.99 0.89; O -1.07 -2.18 -0.96; Ti 0.87 1.28 -2.76; O -0.47 2.53 -2.03; Ti -1.96 -2.69 0.71; O -0.22 -3.04 1.55; Ti -1.93 2.79 -0.84; Ti 3.23 -0.81 -1.07; Sr 2.48 2.28 1.00; Ti 0.38 -3.04 -1.71; O 1.99 -0.27 -2.89; O 2.38 0.34 2.67"}, "cell 2": {"from_its_crystal_eV": 3.01, "film's_bonds_changed": {"broken": {"Ti–O": 1, "Sr–O": 5}, "made": {"Sr–O": 6}}, "neighbours_Å": "O 2.30, O 2.62, Sr 3.35", "guest's_Bader_charge_e": 0.12, "cell's_moment_μB": 1.0, "guest's_Hirshfeld_moment_μB": 0.54, "highest_filled_level": {"over_the_film's_valence_edge_eV": 2.06, "share_on_the_guest": 0.49}, "lowest_empty_level": {"over_the_film's_valence_edge_eV": 3.25, "share_on_the_guest": 0.44}, "atoms_within_3.6_Å_of_the_guest_xyz": "O 2.12 0.59 -0.67; O -2.19 -0.31 1.40; O -0.15 -2.35 1.54; O 0.33 1.47 -2.63; Ti 1.55 -1.73 2.15; Sr -1.22 1.70 2.58; Sr -0.06 -1.10 -3.16; Ti -2.05 -2.08 1.65; Ti 2.08 1.58 -2.19"}}}, "+1": {"mean_from_its_crystal_eV": {"r²SCAN": 1.43, "r²SCAN+rVV10": 1.13, "PBEsol": 1.36}, "mean_from_the_free_atom_eV": {"r²SCAN": -0.85, "r²SCAN+rVV10": -1.42, "PBEsol": -1.54, "HSE06": -0.67, "DD-PBE0": -0.71}, "r²SCAN_lowest_sites": {"cell 1": {"from_its_crystal_eV": 0.93, "charge_correction_in_that_eV": 0.01, "film's_bonds_changed": {"broken": {"Sr–O": 13, "Ti–O": 1}, "made": {"Sr–O": 10, "Ti–O": 1}}, "neighbours_Å": "O 2.35, O 2.35, O 2.44, O 2.57", "guest's_Bader_charge_e": 0.71, "cell's_moment_μB": 0, "highest_filled_level": {"over_the_film's_valence_edge_eV": 2.27, "share_on_the_guest": 0.54}, "atoms_within_3.6_Å_of_the_guest_xyz": "O 2.04 -1.08 0.41; O -0.30 0.75 2.21; O -2.00 0.43 -1.33; O -0.14 -1.29 -2.21; Sr -1.60 -2.81 -0.89; Ti -1.48 -0.11 -3.01; Ti -0.75 -0.76 3.18; O -1.67 -2.01 2.30; O 0.55 -3.45 0.17; Ti 2.12 -2.78 -0.33; O 2.32 0.66 -2.64"}, "cell 2": {"from_its_crystal_eV": 1.92, "charge_correction_in_that_eV": 0.09, "film's_bonds_changed": {"broken": {"Ti–O": 1, "Sr–O": 7}, "made": {"Sr–O": 7}}, "neighbours_Å": "O 2.27, O 2.38, O 2.51, O 2.70, Sr 3.29", "guest's_Bader_charge_e": 0.71, "cell's_moment_μB": 0, "highest_filled_level": {"over_the_film's_valence_edge_eV": 1.65, "share_on_the_guest": 0.53}, "atoms_within_3.6_Å_of_the_guest_xyz": "O 2.24 0.29 -0.21; O 0.24 -1.79 1.55; O 0.51 1.26 -2.10; O -2.11 -0.33 1.66; Ti 2.32 1.36 -1.72; Sr 0.23 -1.39 -2.98; Ti -1.74 -2.07 1.94; Sr -1.08 1.62 2.82; O -0.25 3.39 1.17"}}}, "+2": {"mean_from_its_crystal_eV": {"r²SCAN": 0.98, "r²SCAN+rVV10": 0.7, "PBEsol": 1.01}, "mean_from_the_free_atom_eV": {"r²SCAN": -1.3, "r²SCAN+rVV10": -1.85, "PBEsol": -1.89, "HSE06": -1.2, "DD-PBE0": -1.25}, "r²SCAN_lowest_sites": {"cell 1": {"from_its_crystal_eV": 0.26, "charge_correction_in_that_eV": 0.26, "film's_bonds_changed": {"broken": {"Sr–O": 15, "Ti–O": 1}, "made": {"Sr–O": 10, "Ti–O": 1}}, "neighbours_Å": "O 2.24, O 2.34, O 2.36, O 2.42", "guest's_Bader_charge_e": 1.3, "cell's_moment_μB": 1.0, "guest's_Hirshfeld_moment_μB": 0.58, "highest_filled_level": {"over_the_film's_valence_edge_eV": 1.4, "share_on_the_guest": 0.51}, "lowest_empty_level": {"over_the_film's_valence_edge_eV": 2.67, "share_on_the_guest": 0.48}, "atoms_within_3.6_Å_of_the_guest_xyz": "O 1.91 -1.08 0.46; O -0.23 0.64 2.24; O -0.20 -1.27 -1.98; O -2.06 0.42 -1.21; O 2.08 0.65 -2.42; Ti -1.59 -0.15 -2.90; O -1.69 -1.98 2.23; Ti -0.81 -0.80 3.25; Ti 2.03 -2.83 -0.25; O 0.45 -3.46 0.25; Sr -1.72 -2.93 -0.84; Ti 1.38 -0.78 -3.14"}, "cell 2": {"from_its_crystal_eV": 1.7, "charge_correction_in_that_eV": 0.33, "film's_bonds_changed": {"broken": {"Sr–O": 1}, "made": {"Sr–O": 1}}, "neighbours_Å": "O 2.11, O 2.20, O 2.59, O 2.66, Sr 3.48, Sr 3.73", "guest's_Bader_charge_e": 1.29, "cell's_moment_μB": 1.0, "guest's_Hirshfeld_moment_μB": 0.56, "highest_filled_level": {"over_the_film's_valence_edge_eV": 1.47, "share_on_the_guest": 0.49}, "lowest_empty_level": {"over_the_film's_valence_edge_eV": 2.7, "share_on_the_guest": 0.4}, "atoms_within_3.6_Å_of_the_guest_xyz": "O -0.28 -0.93 1.88; O 1.96 -0.92 -0.40; O -1.87 1.47 1.03; O 1.79 1.62 -1.13; O -2.24 1.33 -1.67; Ti 2.39 0.04 -1.98; O 0.38 1.49 2.70; Ti -1.33 0.75 2.77; O 0.50 -3.13 -0.92; O -2.26 -1.71 -1.82; Sr -3.38 -0.52 0.23; Ti -2.19 2.66 -0.48; Sr 0.83 3.25 0.95; O 1.16 0.07 -3.31; Ti 1.25 -0.44 3.30; O 2.72 -0.23 2.30; Sr -0.19 2.09 -2.93"}}}, "+3": {"mean_from_its_crystal_eV": {"r²SCAN": 0.37, "r²SCAN+rVV10": 0.11, "PBEsol": 0.39}, "mean_from_the_free_atom_eV": {"r²SCAN": -1.91, "r²SCAN+rVV10": -2.44, "PBEsol": -2.51, "HSE06": -1.95, "DD-PBE0": -2.01}, "r²SCAN_lowest_sites": {"cell 1": {"from_its_crystal_eV": -0.25, "charge_correction_in_that_eV": 0.68, "film's_bonds_changed": {"broken": {"Sr–O": 14, "Ti–O": 1}, "made": {"Sr–O": 10, "Ti–O": 1}}, "neighbours_Å": "O 2.14, O 2.16, O 2.34, O 2.43, O 2.48", "guest's_Bader_charge_e": 1.84, "cell's_moment_μB": 0, "atoms_within_3.6_Å_of_the_guest_xyz": "O 1.42 -1.44 0.71; O -0.51 -1.55 -1.42; O -0.54 0.15 2.27; O -2.31 0.03 -0.75; O 1.55 0.26 -1.92; Ti 1.03 -1.22 -2.79; Ti -1.99 -0.52 -2.51"}, "cell 2": {"from_its_crystal_eV": 0.99, "charge_correction_in_that_eV": 0.73, "film's_bonds_changed": {"broken": {"Ti–O": 1, "Sr–O": 2}, "made": {"Sr–O": 1, "Ti–O": 1}}, "neighbours_Å": "O 2.08, O 2.15, O 2.16, O 2.73", "guest's_Bader_charge_e": 1.82, "cell's_moment_μB": 0, "atoms_within_3.6_Å_of_the_guest_xyz": "O -0.26 -0.44 2.02; O 0.45 -2.05 -0.46; O 2.15 -0.18 -0.16; O -2.08 -1.06 -1.40; O 1.76 2.24 -0.81; O -1.83 2.03 1.23; Ti 2.50 0.82 -1.82; Ti 2.45 -2.13 -0.40; O 1.15 0.63 -3.02; O -2.32 1.89 -1.46; Sr -0.10 -1.53 -2.98; Ti -1.28 1.26 2.92; Sr -3.46 0.11 0.51; Sr 0.14 -2.90 1.95; O 0.44 1.98 2.89"}}}, "+5": {"mean_from_its_crystal_eV": {"r²SCAN": 3.59, "r²SCAN+rVV10": 3.34, "PBEsol": 3.66}, "mean_from_the_free_atom_eV": {"r²SCAN": 1.31, "r²SCAN+rVV10": 0.8, "PBEsol": 0.76, "HSE06": 1.07, "DD-PBE0": 1.0}, "r²SCAN_lowest_sites": {"cell 1": {"from_its_crystal_eV": 3.07, "charge_correction_in_that_eV": 1.97, "film's_bonds_changed": {"broken": {"Sr–O": 49, "Ti–O": 17}, "made": {"Sr–O": 42, "Ti–O": 18}}, "neighbours_Å": "O 2.04, O 2.09, O 2.13, O 2.13, O 2.14, O 2.20", "guest's_Bader_charge_e": 2.56, "cell's_moment_μB": 0, "lowest_empty_level": {"over_the_film's_valence_edge_eV": 0.84, "share_on_the_guest": 0.21}, "atoms_within_3.6_Å_of_the_guest_xyz": "O -1.60 0.47 -1.18; O 1.21 0.18 1.69; O -1.40 -1.01 1.25; O 0.27 -1.88 -0.97; O 1.58 0.51 -1.35; O 0.33 2.17 0.17; Ti 1.17 2.15 2.04; Ti 1.47 2.45 -1.48; Sr -2.06 2.62 0.22; Sr -2.00 -1.86 -1.93; Sr 3.49 -0.35 0.06; O 2.05 -2.73 0.97"}, "cell 2": {"from_its_crystal_eV": 4.11, "charge_correction_in_that_eV": 1.78, "film's_bonds_changed": {"broken": {"Sr–O": 21, "Ti–O": 3}, "made": {"Sr–O": 23, "Ti–O": 1}}, "neighbours_Å": "O 2.03, O 2.03, O 2.05, O 2.06, O 2.09", "guest's_Bader_charge_e": 2.56, "cell's_moment_μB": 0, "lowest_empty_level": {"over_the_film's_valence_edge_eV": 0.86, "share_on_the_guest": 0.23}, "atoms_within_3.6_Å_of_the_guest_xyz": "O 2.00 -0.30 0.17; O 0.30 2.01 -0.12; O -0.09 -1.53 1.36; O -0.33 -0.53 -1.96; O -2.07 0.06 0.30; Ti 2.06 -2.09 1.07; O 1.58 -2.88 -0.56; Ti -3.10 1.33 -0.73; O -1.99 2.17 -1.80; Ti -0.65 0.78 -3.34"}}}}, "charges_with_no_value": {"+4": "In r²SCAN a hole lies in the film, or in a new bond between its anions, in most or all of the cells."}, "doubts": ["Some of these results are doubtful; see the notes after them."], "notes_on_the_results": {"doubts": ["At charge +5 in cell 1, the charge may only just stay at the guest, as it didn't in the search's first look, which can have been at another site."]}, "run_times": ["the guest's starting places, by geometry alone, 2 runs: 7 to 9 s each on 4 vCPUs (AMD EPYC 9755).", "relaxations with a learned potential, and not DFT, 28 runs (106 atoms): 6 to 20 s each on one shared H100.", "relaxations at each charge, in r²SCAN at the searches' cutoff, in our DFT code, 2 runs (106 atoms): 203 to 247 s each on one H100.", "relaxations at each charge, in r²SCAN at the searches' cutoff, in our DFT code, 13 runs (106 atoms): 301 to 2,682 s each on 4 vCPUs (AMD EPYC 9755).", "relaxations of the film with the guest taken out, in r²SCAN at the searches' cutoff, in our DFT code, 7 runs (105 atoms): 249 to 746 s each on 4 vCPUs (AMD EPYC 9755).", "single points in r²SCAN, with the search for lower states, in our DFT code, 7 runs (105 atoms): 114 to 642 s each on 8 vCPUs (AMD EPYC 9755).", "single points in r²SCAN, then r²SCAN+rVV10, then PBEsol, with the search for lower states, in our DFT code, 14 runs (105 to 106 atoms): 117 to 432 s each on 8 vCPUs (AMD EPYC, AMD EPYC 9755).", "single points in HSE06, then DD-PBE0, with the search for lower states, in our DFT code, 2 runs (105 atoms): 17 to 21 s each on one H200.", "single points in HSE06, then DD-PBE0, with the search for lower states, in our DFT code, 12 runs (106 atoms): 16 to 49 s each on one H100.", "the free atom in r²SCAN, in our DFT code (1 atoms): 50 s on 8 vCPUs (AMD EPYC).", "the free atom in r²SCAN+rVV10, in our DFT code (1 atoms): 84 s on 8 vCPUs (AMD EPYC).", "the free atom in PBEsol, in our DFT code (1 atoms): 26 s on 8 vCPUs (AMD EPYC).", "the free atom in HSE06, in our DFT code (1 atoms): 40 s on 8 vCPUs (AMD EPYC).", "the free atom in DD-PBE0, in our DFT code (1 atoms): 37 s on 8 vCPUs (AMD EPYC 9755).", "the guest's own crystal, relaxed in r²SCAN, in our DFT code (2 atoms): 26 s on 8 vCPUs (AMD EPYC).", "the guest's own crystal, relaxed in r²SCAN+rVV10, in our DFT code (2 atoms): 35 s on 8 vCPUs (AMD EPYC).", "the guest's own crystal, relaxed in PBEsol, in our DFT code (2 atoms): 16 s on 8 vCPUs (AMD EPYC)."]}